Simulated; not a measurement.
{"formula": "CdSb", "space_group": "Pbca", "property": "the elastic constants, and the bulk, shear and Young's moduli", "method": {"name": "small strains, starting from the crystal as relaxed in MS2", "program": "VASP 6.6.1", "run_in": "MS2", "as_run": ["VASP strained the relaxed crystal, in MS2."], "in_general": "The cell is strained slightly along each independent direction, its atoms are relaxed, and the elastic constants are read from the stresses, in the ground state's own method and magnetic order. The moduli are Hill's means for a dense polycrystal at 0 K. They say how a perfect crystal gives at first, and nothing of when it yields or breaks. Our DFT code, VASP or ABINIT gives the forces and stresses, and our own scripts fit the constants to them. Outside our DFT code they also relax the atoms, and they correct VASP's stress for its cutoff."}, "notes": ["VASP strained the relaxed crystal, in MS2."], "values": {"bulk_modulus_in_GPa": 48, "shear_modulus_in_GPa": 20, "Young's_modulus_in_GPa": 52}, "structure": {"cell": {"a": 6.438, "b": 8.253, "c": 8.581}, "sites": [["Cd", "8c", 0.0455, 0.1177, 0.133], ["Sb", "8c", 0.1398, 0.576, 0.8955]], "relaxed_in": "MS2", "starting_structure": "a measured one from the Crystallography Open Database"}, "notes_on_the_results": {"notes": ["Elastic constants in GPa (atoms relaxed under strains of about 1%, x along a and y in the plane of a and b): C₁₁ = 72.4, C₁₂ = 36.3, C₁₃ = 29.8, C₂₂ = 82.6, C₂₃ = 34.2, C₃₃ = 74.6, C₄₄ = 12.8, C₅₅ = 24.6, C₆₆ = 21.6.", "A polycrystal, by Hill's mean: bulk modulus 47.6 GPa, shear modulus 19.9 GPa, Young's modulus 52.4 GPa, Poisson's ratio 0.32."]}, "run_times": {"this_calculation": ["The learned potential PET-OMat, finite-difference Hessian to precondition DFT's relaxation, 7 runs (16 atoms): 9 to 11 s each on 4 vCPUs, summing to 72 s.", "VASP, MS2 relaxation in a fixed cell for the elastic constants, 7 runs (16 atoms, 441 k-points): from 34 min (3 steps) to 99 min (5 steps) on 32 vCPUs, summing to 7.4 h.", "VASP, MS2 single point for the elastic constants (16 atoms, 441 k-points): 30 min on 16 vCPUs (AMD EPYC).", "Together these used 243 vCPU-hours."]}}